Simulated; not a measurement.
{"formula": "CaMg4Ga", "space_group": "Pmma", "property": "orbital make-up of the electronic states", "method": {"name": "r²SCAN, with Löwdin's projections of the states", "program": "our DFT code", "known_error": "In our tests on 61 crystals, our DFT code and VASP agreed within 0.05 eV on a centre and 1 point on a share nine times in ten, but another choice of orbitals often changes a share by 10 to 60% of itself, and typically moves a centre by 0.1 eV, or by 0.3 for an early metal's d and 0.7 for a metal's p."}, "notes": ["Our DFT code projects the states on free atoms' orbitals, made orthogonal by Löwdin's method, and our own script averages over energy, so counts and shares are approximate.", "A shell's centre is the mean energy of the middle 80% of its filled states, over all its element's atoms, and its marks are the means around their 10% and 90% points. Its count includes its share of the bonds, so a formally empty shell has one too.", "Energies are from the Fermi level, and states are counted down to −17 eV. A shell may have gaps between its marks, so its centre is a mean and needn't be a level. Weight in a distant band can pull a mark far out, and the centre too.", "Densities of states are of both spins, and are converged to about 5%, except beside narrow peaks and in dips. Those at the Fermi level are averaged over about 0.1 eV, so beside a steep edge they take in its tail.", "The empty d shell of Ca is projected on for the shares, and not for the counts.", "The d shell of Ca is wide enough to take in part of the neighbours' states, so its weight at the Fermi level can be too high."], "caution": "Some of these results are doubtful; see the notes after them.", "structure": {"cell": {"a": 8.489, "b": 4.423, "c": 7.752}, "sites": [["Ca", "2e", 0.25, 0, 0.3909], ["Mg", "2a", 0, 0, 0], ["Mg", "2f", 0.25, 0.5, 0.0436], ["Mg", "4j", 0.0609, 0.5, 0.6953], ["Ga", "2e", 0.25, 0, 0.7848]], "relaxed_in": "r²SCAN", "starting_structure": "a calculated one from the Alexandria database"}, "values": {"filled_shells": {"Ga 4s": {"electrons_per_atom": 1.7, "centre_eV": -6.43, "lower_mark_eV": -8.0, "upper_mark_eV": -2.4}, "Ga 4p": {"electrons_per_atom": 4.0, "centre_eV": -2.31, "lower_mark_eV": -4.5, "upper_mark_eV": -0.6}}, "states_at_the_fermi_level_per_eV_per_atom": 0.35, "mean_states_per_eV_per_atom_in_ranges_from_the_fermi_level": {"−1.5 to 0 eV": 0.44, "−0.3 to 0 eV": 0.36, "0 to 0.3 eV": 0.35, "0 to 1.5 eV": 0.47}, "shares_at_the_fermi_level_percent": {"Ca 3d": 26, "Ga 4p": 17, "Ga 4s": 2, "the rest": 54}, "states_at_the_fermi_level_per_eV_per_atom_of_its_element": {"Ca 3d": 0.55, "Ga 4s": 0.043, "Ga 4p": 0.36}}, "ground_state": {"method": "r²SCAN", "program": "our DFT code", "energy_above_hull_meV_per_atom": 36, "magnetic_order": "none"}, "notes_on_the_results": {"notes": ["Within 1.5 eV of the Fermi level the density of states, per eV and atom and averaged over about 0.1 eV, is highest (0.70) at +1.40 eV. Within 1.5 eV of the Fermi level it is lowest (0.34) at −0.05 eV.", "The rest of the states lies in shells that aren't named, such as most elements' outer s, or in no orbital, as between the atoms. At the Fermi level it is so large that the named shells are a poor description. Most metals' empty p shells aren't projected on, so their neighbours' counts and shares take in part of that weight."]}, "run_times": {"this_property": ["Our DFT code, r²SCAN single point with density of states, 2 runs (12 atoms, 200 k-points, 1,080-point k-mesh for the density of states): 20 to 27 s each on 16 vCPUs (AMD EPYC).", "Of these, the runs added for the analysis of the shells (methods run: r²SCAN) used 7.2 vCPU-minutes.", "Of these, the runs added for the analysis of the Fermi level (methods run: r²SCAN) used 5.3 vCPU-minutes.", "A calculation may also rest on runs that weren't added for it."]}}